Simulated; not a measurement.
{"material": "amorphous B₇₁N₂₉ at 2.458 g/cm³", "nominal_atomic_percent": {"B": 71.0, "N": 29.0}, "how_its_cells_were_made": "Learned potentials (NEPs) cooled 6 melts of about 100 atoms (starting temperature 3600 to 3900 K) at 8.2 to 33 K/ps, at the stated density. Of several coolings of each, the amorphous one of lowest energy was annealed by the learned potential PET-MAD. The amorphous ones were 4 from NEP89. VASP, in r²SCAN+rVV10 without spin, then relaxed each glass's atoms at 0 K. Springs hindered gas molecules from forming while it was hot. The density is an input. So fast a quench leaves far more dangling bonds than a real film has, and the composition may really crystallise or unmix.", "cells": 4, "density": {"method": "It's an input.", "g_per_cm3": 2.46}, "pressure": {"method": "The static pressure at that density, in r²SCAN+rVV10 by our DFT code.", "known_error": "It was within 1.5 GPa of VASP's in 19 films. It depends on the quench, and isn't a prediction of a deposited film's stress.", "gpa": 1.3}, "thermal_conductivity": {"method": "Calculated by the harmonic theory of Allen and Feldman, in r²SCAN+rVV10 without spin, by our plane-wave PAW DFT code. That relaxed each cell's atoms again at its volume, to 0.003 eV/Å, and found its force constants by perturbation theory, at 500 eV and the k-point (¼, ¼, ¼). They were interpolated to 4×4×4 wavevectors, with the long-ranged forces of the Born charges. Those forces are left out in cells 1, 2 and 4, and the levels there are smeared by 0.05 eV. A mode's diffusivity sums its couplings to the others by the heat flux, and we gave that sum's delta function a Gaussian's standard deviation of 2.2 to 2.3 meV, which is four spacings of the lower half of the modes. The modes have Bose–Einstein statistics, and the structure is frozen at every temperature. Anharmonicity, the long free paths of sound waves, any electrons' heat and a film's interfaces are left out.", "known_error": "It failed its check, and can read far too low. For 17 films of silicon nitride, silicon and carbon at room temperature, it gave a median 0.7 of the measured value, and 0.4 to 1.0 for eight in ten. It told them apart no better than one constant does. Hydrogenated silicon came out at a third of the measured value, and a bulk diamond-like carbon at under a tenth. Three carbon films read 0.8 to 1.5 at room temperature, and 0.4 to 0.9 at 100 K.", "numerical_tests": "In tests on ten networks' cells, more k-points moved the value at 300 K by 1% or less, and the Born charges' forces by up to 3%. Twice the atoms raised silicon's by 11%. VASP's force constants, with our own sum, agreed within about 1% in one cell.", "cautions": ["Some of these results are doubtful; see the notes after them."], "at_300_k_w_per_m_k": 1.72, "its_standard_error_over_the_cells": 0.04, "by_cell_at_300_k_w_per_m_k": {"1": 1.7, "2": 1.65, "3": 1.7, "4": 1.83}, "thermal_diffusivity_at_300_k_mm2_per_s": 0.732, "by_temperature_w_per_m_k": {"100 K": 0.463, "150 K": 0.833, "200 K": 1.18, "250 K": 1.48, "300 K": 1.72, "400 K": 2.06, "500 K": 2.28, "600 K": 2.42}, "notes_on_the_results": {"cautions": ["In every cell, halving or doubling the Gaussian changes the value at 100 K by 22 to 27%.", "Cell 1: Its response to a field was very uneven, or off by over 10% by the program's estimate, so it was run again without the field."]}}, "minimum_thermal_conductivity": {"method": "Cahill and Pohl's formula, for comparison, with the speeds of sound from Voigt's averages of VASP's r²SCAN+rVV10 elastic constants. For those a learned potential proposed how the ions follow a strain.", "known_error": "For 17 films, the value at 300 K was a median 0.75 of the measured one, and 0.55 to 1.5 for eight in ten. It told them apart no better than one constant does.", "longitudinal_and_transverse_speeds_km_per_s": [12.3, 7.3], "at_300_k_w_per_m_k": 1.9, "at_high_temperature_w_per_m_k": 3.8}, "thermodynamics": {"method": "Our harmonic sums over the same r²SCAN+rVV10 modes of our DFT code, at constant volume.", "known_error": "They weren't checked against measurements. They leave out anharmonicity, expansion, the glass transition and the configurational entropy.", "heat_capacity_j_per_g_k": {"100 K": 0.153, "150 K": 0.346, "200 K": 0.56, "250 K": 0.768, "300 K": 0.957, "400 K": 1.26, "500 K": 1.48, "600 K": 1.63}, "vibrational_entropy_at_300_k_j_per_k_and_mole_of_atoms": 6.93, "zero_point_energy_mev_per_atom": 135.0}, "vibrations": {"method": "Our sums over the same harmonic r²SCAN+rVV10 modes and Allen–Feldman diffusivities of our DFT code, with the cells pooled. A participation ratio is 1 where all atoms share a mode's energy equally.", "known_error": "They weren't checked against measurements. In four cells of various glasses, VASP's wavenumbers agreed within about 5 cm⁻¹ (root mean square). So small a cell describes the lowest band poorly, and overstates a localised mode's participation ratio.", "columns": ["per cent of the modes", "their mean diffusivity in mm²/s", "per cent of the conductivity at 300 K", "their mean participation ratio at Γ", "per cent of the infrared intensity at Γ, by the Born charges of cell 3"], "by_wavenumber_per_cm": {"0 to 100": [0.3, 5.717, 5.0, null, 0.0], "100 to 200": [3.1, 1.496, 13.6, 0.35, 0.7], "200 to 300": [6.5, 0.959, 16.8, 0.39, 1.4], "300 to 400": [8.3, 0.796, 15.9, 0.44, 2.2], "400 to 500": [10.1, 0.693, 14.6, 0.47, 2.7], "500 to 600": [11.8, 0.642, 13.3, 0.49, 3.0], "600 to 700": [11.6, 0.581, 9.7, 0.49, 5.0], "700 to 800": [9.5, 0.523, 5.7, 0.44, 4.8], "800 to 900": [7.7, 0.412, 2.8, 0.36, 3.9], "900 to 1000": [7.4, 0.301, 1.5, 0.31, 7.1], "1000 to 1100": [6.7, 0.172, 0.6, 0.24, 13.4], "1100 to 1200": [6.6, 0.137, 0.3, 0.22, 14.2], "1200 to 1300": [5.7, 0.126, 0.2, 0.18, 21.8], "1300 to 1400": [3.2, 0.078, 0.1, 0.12, 10.3], "1400 to 1500": [1.2, 0.052, 0.0, 0.07, 8.1], "1500 to 1600": [0.2, 0.01, 0.0, 0.05, 1.4], "1700 to 1800": [0.1, 0.0, 0.0, 0.02, 0.0]}}, "notes_on_the_results": {"remarks": ["2 of the 6 melts ended with crystallites or stacked layers, and are left out."]}, "run_times": ["r²SCAN+rVV10 relaxation, perturbation theory with a field and Allen–Feldman sums in our DFT code, 2 runs (100 atoms): 347 to 433 s each on 16 vCPUs (AMD EPYC).", "r²SCAN+rVV10 relaxation, perturbation theory and Allen–Feldman sums in our DFT code, 3 runs (100 atoms): 238 to 344 s each on 16 vCPUs (AMD EPYC)."]}